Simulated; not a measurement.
{"formula": "Mg2Si", "space_group": "Fm-3m", "property": "the gap in a hybrid that is tuned to an exact condition in this crystal", "method": {"name": "an optimally tuned hybrid, starting from the crystal as relaxed in r²SCAN", "program": "Our DFT code; Quantum ESPRESSO 7.5 and the patched development version 8.0dev_s227 for the tuning; Wannier90 4.0.3", "run_in": "an optimally tuned hybrid", "in_general": "It is a PBE-based variant of Wing et al.'s hybrid (arXiv:2012.03278). Exact exchange has a share 1/ε∞ at long range. At short range it is tuned until removing an electron from a valence Wannier function costs its level's depth. Elements beyond Ni bring spin–orbit coupling. On 16 simple solids' measured cells, ours missed measured gaps by 0.13 eV on average, 0.4 at worst, allowing for omitted zero-point motion. Quantum ESPRESSO gives the energies, Wannier90 the function, pydefect the images' term and our DFT code the bands. Our own scripts find the share and the function's level and spread, and take spin–orbit coupling and off-mesh edges from a simpler hybrid.", "caveats": ["With r²SCAN's permittivity in place of a hybrid's, this version's gaps lay 0.1 eV under the published method's on average in 16 solids, and 0.3 eV under at most."]}, "notes": ["The crystal as relaxed in r²SCAN was calculated, with no atom moved, in a hybrid based on PBE whose share of exact exchange changes smoothly with the distance between electrons, from one value to another, and is half-way at 1.3 Å. That distance, set by a range parameter of 0.2 per bohr, is held fixed. Quantum ESPRESSO and Wannier90 tuned the share, and our DFT code gave the bands.", "The share at short range was tuned on a Wannier function of the topmost isolated valence bands (3 per formula unit), the one whose mean level was highest in a first trial. Its centre is at Si, and its spread is 4.77 Å²."], "structure": {"cell": {"a": 6.338}, "sites": [["Mg", "8c", 0.25, 0.25, 0.25], ["Si", "4a", 0, 0, 0]], "relaxed_in": "r²SCAN", "starting_structure": "a measured one from the Crystallography Open Database"}, "values": {"band_gap_by_the_optimally_tuned_hybrid_in_eV": 0.55, "excess_of_the_least_direct_gap_over_the_band_gap_by_the_optimally_tuned_hybrid_in_eV": 1.86, "tuned_share_of_exact_exchange_at_short_range_in_%": 15.8, "spread_of_the_Wannier_function_that_it's_tuned_on_in_Å²": 4.77}, "notes_on_the_results": {"notes": ["At long range the share is 7.8%, the inverse of the electronic permittivity, which by perturbation theory in r²SCAN is 12.8.", "In exact theory, taking an electron out of the highest filled level costs just that level's depth. A solid's bands are too spread out to show whether a hybrid obeys this, so it is asked of the function. In a cell of 39 atoms, with 0.17 eV added for the hole's periodic images, taking the electron out cost 0.01 eV less than the depth at a share of 17%, and 0.07 eV less than the depth at a share of 23%. A straight line through those gives the tuned share, 15.8%. An error of a tenth in the images' term would move that by 1.7 points.", "Band gap in the tuned hybrid, without spin–orbit coupling: 0.55 eV, indirect, from Γ to X. The least direct gap is 2.41 eV, at Γ."]}, "run_times": {"this_calculation": ["Our DFT code, r²SCAN DFPT permittivity and Born charges with their ground state (3 atoms, 6×6×6 k-mesh, 8×8×8 k-mesh for the field's response in a reduced basis): 19 s on 4 vCPUs (Intel Xeon).", "pydefect, image-charge correction: 2 s on 4 vCPUs (AMD EPYC).", "Our DFT code, PBE-based global hybrid single point (3 atoms, 6×6×6 k-mesh): 3 s on 16 vCPUs (Intel Xeon).", "Our DFT code, PBE-based global hybrid single point with band energies (3 atoms, 6×6×6 k-mesh, bands at 1 k-point): 4 s on 16 vCPUs (Intel Xeon).", "Our DFT code, range-separated hybrid single point (3 atoms, 6×6×6 k-mesh): 4 s on 16 vCPUs (Intel Xeon)."]}}